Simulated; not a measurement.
{"formula": "Na6MgS4", "space_group": "P6_3mc", "property": "point defect", "of": {"defect": "V on Mg's site"}, "method": {"name": "HSE06 supercell at one k-point, with the atoms held where r²SCAN left them after a search in PBEsol, and corrected for its size", "program": "VASP 6.6.1, with our DFT code for the band gap and the permittivities, and pydefect 0.10.1 for the correction", "known_error": "Twelve levels of V to Ni in five semiconductors, none an oxide or halide, lay 0.2 eV too near the valence band on average and up to 0.75."}, "notes": ["VASP then ran HSE06 on four of the defect's structures and on the perfect cell, with the atoms held. Those are the states that were stable in r²SCAN or might become so, with any other spin that lay lowest in PBEsol but that neither of the two could hold, and the hybrid hasn't tested any other charge. The valence-band top is the perfect cell's highest level, moved by r²SCAN's step from its k-point to the true top, and the gap of 3.6 eV is HSE06's by our DFT code.", "Where V has a partly filled d or f shell, its levels are less sure, since its structures and spins come from semilocal functionals, and a hybrid too can misplace such a shell.", "Only the nearest neighbours are listed, so longer bonds may be left out.", "The remaining notes are on the crystal's structure and ground state.", "The gap in r²SCAN is typically 20 to 30% too narrow, by our tests."], "caution": "Some of these results are doubtful; see the notes after them.", "structure": {"cell": {"a": 9.001, "c": 6.933}, "sites": [["Na", "6c", 0.146, 0.854, 0], ["Na", "6c", 0.467, 0.533, 0.3301], ["Mg", "2b", "1/3", "2/3", 0.713], ["S", "2b", "1/3", "2/3", 0.0632], ["S", "6c", 0.1856, 0.8144, 0.6041]], "relaxed_in": "r²SCAN", "starting_structure": "a guess, made by putting other elements into another crystal's structure, and relaxing or resizing it with learned potentials"}, "values": {"host_band_gap_eV": 3.56, "stable_charges": [2, 1, 0], "transition_levels": [{"charges": "+2/+1", "above_valence_band_eV": 0.54, "below_conduction_band_eV": 3.02}, {"charges": "+1/0", "above_valence_band_eV": 2.54, "below_conduction_band_eV": 1.02}]}, "ground_state": {"method": "r²SCAN", "program": "our DFT code", "energy_above_hull_meV_per_atom": 0, "magnetic_order": "none"}, "notes_on_the_results": {"notes": ["Charges from +3 to −1 were calculated, in a supercell of 66 atoms whose images lie 11.4 Å apart. There, at one mean-value k-point, away from Γ, VASP relaxed 21 defect structures with PBEsol, and then, with r²SCAN, the best at each charge that the defect held. A relaxation stops, often at its first step in the second functional, once it is predicted to gain under 4 meV more in the first or 8 meV in the second, and that gain is counted. One that runs out of steps may have up to 50 meV left. The size correction (after Kumagai and Oba) uses a static permittivity of 7.9.", "As the Fermi level rises through the gap, the defect's charge goes from +2 to +1, then 0. (+2/+1) lies 0.54 eV above the valence-band top and 3.02 eV below the conduction-band bottom. (+1/0) lies 2.54 eV above the valence-band top and 1.02 eV below the conduction-band bottom. No negative state was found to be stable in the gap.", "Counting from the valence-band top, the study from r²SCAN's energies, in the same gap, has (+3/+2) at 0.11 eV; (+2/+1) at 0.82 eV; (+1/0) at 2.69 eV.", "At a charge of +2, with one unpaired electron and 91% of the atoms' spin on one V, it has 4 S at 2.23 Å, where Mg had 4 S at 2.42 Å. At a charge of +1, with two unpaired electrons and 97% of the atoms' spin on one V, it has 4 S at 2.31 Å, where Mg had 4 S at 2.42 Å. At a charge of 0, with three unpaired electrons and 98% of the atoms' spin on one V, it has 4 S at 2.42 Å, where Mg had 4 S at 2.42 Å.", "HSE06 often makes so wide a gap too narrow, by a few tenths of an eV or, in the widest, by over 2 eV, so levels may lie further from one edge or both than is given, and one just inside the true gap may be missed."]}, "run_times": {"this_property": ["Our DFT code, r²SCAN single point (22 atoms, 36 k-points): 21 s on 4 vCPUs (Intel Xeon).", "Our DFT code, HSE06 single point (22 atoms, 12 k-points): 41 s on 16 vCPUs (Intel Xeon).", "Our DFT code, r²SCAN single point with band energies (22 atoms, 80 k-points, bands at 4 k-points): 26 s on 4 vCPUs (Intel Xeon).", "Our DFT code, r²SCAN DFPT Γ-point phonons, permittivity and Born charges with their ground state (22 atoms, 36 k-points, further k-points of its own for the field's response): 86 s on 16 vCPUs (Intel Xeon).", "pydefect, finite-size charge corrections, 24 runs: 2 to 5 s each on 4 vCPUs, summing to 59 s.", "Its runs, timed or not, include those on the perfect crystal, and the semilocal search for the defect's structures."]}}